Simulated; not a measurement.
{"formula": "ZnFe2(AsO4)2(OH)2", "space_group": "P2_1/c", "property": "surface energy and band edges", "of": {"face": "(0 1 1)", "termination": "O, with half a plane of Zn at 0.14 Å and OH at 0.56 Å beneath it as cut"}, "method": {"name": "r²SCAN+U (U = 2.5 eV on Fe) on a slab, with HSE06 for the band edges that are marked so", "program": "dft", "known_error": "Magnets with a gap are untested, and on ten faces of other crystals ionisation energies were on average 0.8 eV too low in r²SCAN and 0.4 eV off in HSE06, and up to 1.7 and 1.1 too low. No slab in those tests had a U."}, "notes": ["The slab was started in the crystal's magnetic order, and no other was tried at the face.", "The band edges are the crystal's own, and leave out the face's states in the gap.", "The moments are sizes, for each element's outermost atoms, however deep those lie. Each is within a sphere whose radius is about 0.4 of its atom's shortest bond, so a change in that bond at the face changes the value by that alone.", "The cut isn't flat, but goes round some atoms.", "The cut breaks 8.5 Zn–O (2.02 to 2.16 Å) and 5.6 Fe–O (2.06 to 2.13 Å) bonds per nm², besides 2.8 H···O (1.96 Å) hydrogen bonds, for the two new faces together.", "With a U, the d or f electrons at a face may have several states, and no other was sought.", "The slab is bare and stoichiometric. A learned potential (PET-OMat) chose its cut and starting positions, from which r²SCAN+U relaxed it, with its middle held. A reconstruction may have been missed.", "The remaining notes are on the crystal's structure and ground state.", "In our tests on oxides, the gap in r²SCAN with a U missed measured ones by 0.5 eV on average, and was about as often too wide as too narrow.", "r²SCAN+U can choose the wrong magnetic order, or give one to a crystal that really has none."], "caution": "Some of these results are doubtful; see the notes after them.", "values": {"surface_energy_J_per_m2": 0.72, "ionisation_energy_eV": 7.98, "electron_affinity_eV": 5.02, "ionisation_energy_hse06_eV": 8.85, "electron_affinity_hse06_eV": 4.7, "gap_at_face_eV": 2.25, "filled_surface_states_above_valence_top_eV": 0.71, "tensile_surface_stress_averaged_over_directions_N_per_m": 0.3, "outer_atoms_move_out_from_slab_middle_A": {"O": {"least": 0.14, "greatest": 0.77}}, "moment_within_spheres_of_topmost_atoms_μB": {"Fe": 3.82}, "their_moment_within_spheres_in_the_crystal_μB": {"Fe": 3.96}}, "structure": {"cell": {"a": 6.67, "b": 7.648, "c": 9.798, "beta": 131.22}, "sites": [["Zn", "2a", 0, 0, 0], ["Fe", "4e", 0.4664, 0.1351, 0.738], ["H", "4e", 0.3834, 0.1227, 0.0417], ["As", "4e", 0.1064, 0.6244, 0.8652], ["O", "4e", 0.2062, 0.6158, 0.7453], ["O", "4e", 0.2123, 0.0561, 0.4925], ["O", "4e", 0.2293, 0.1346, 0.7893], ["O", "4e", 0.2236, 0.6911, 0.4917], ["O", "4e", 0.3868, 0.1167, 0.1431]], "relaxed_in": "r²SCAN+U (U = 2.5 eV on Fe)", "starting_structure": "a measured one from the Crystallography Open Database", "slab": {"atoms": 204, "thickness_A": 15.9, "surface_cell": {"a": 12.43, "b": 12.66, "gamma": 115.8}}}, "ground_state": {"method": "r²SCAN+U", "program": "dft", "energy_above_hull_meV_per_atom": 0, "magnetic_order": "antiferromagnetic"}, "notes_on_the_results": {"notes": ["Relaxing moves H atoms by up to 1.9 Å, so the values are of a face that has rearranged, and may no longer end as it was cut.", "The surface stress isn't converged with thickness: a thinner slab gives 0.5 N/m.", "Another cut of this face gives 0.67 J/m²."]}, "run_times": {"this_property": ["The learned potential PET-OMat, first guess at the structure, which DFT may not use (68 atoms): 12 s on 4 vCPUs (Intel Xeon).", "The learned potential PET-OMat, screening and relaxations of candidate slabs, 6 runs: from 11 s (at most 96 atoms) to 17 min (at most 200 atoms, 6 faces) on 16 vCPUs, summing to 35 min.", "r²SCAN+U relaxation in a fixed cell, 10 runs (spin-polarised, cell with vacuum): from 3.5 min (136 atoms, 6 k-points, 6 steps) to 19 min (204 atoms, 4 k-points, 14 steps) on 16 vCPUs (Intel Xeon), summing to 1.7 h.", "r²SCAN+U single point, 18 runs (spin-polarised): from 34 s (136 atoms, 1 k-point, cell with vacuum) to 6.4 min (204 atoms, 4 k-points, cell with vacuum) on 16 vCPUs (Intel Xeon), summing to 54 min.", "r²SCAN+U single point with band energies, 6 runs (spin-polarised): from 18 s (68 atoms, 12 k-points, bands at 1 k-point) to 24 min (204 atoms, 6 k-points, bands at 14 k-points, cell with vacuum) on 16 vCPUs (Intel Xeon), summing to 1.8 h.", "HSE06 single point with band energies (68 atoms, 8 k-points, bands at 1 k-point, spin-polarised): 77 s on 32 vCPUs (Intel Xeon).", "HSE06 single point, 5 runs (136 atoms, spin-polarised, cell with vacuum): from 3.9 min (1 k-point) to 31 min (4 k-points) on 16 vCPUs (Intel Xeon), summing to 61 min.", "Together these used 98 vCPU-hours.", "These runs were for 5 cuts of its faces together."]}}